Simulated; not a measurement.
{"formula": "LaPrCu2O2S2", "space_group": "P4mm", "property": "band gap", "method": {"name": "HSE06, without phonons or spin–orbit coupling", "program": "our DFT code", "known_error": "In our tests on 80 compounds of Cu or Ag, HSE06 missed the measured gap by 0.35 eV on average, and was usually too narrow."}, "notes": ["Real 4f levels can lie within the gap, and absorb light below it.", "The remaining notes are on the crystal's structure and ground state.", "Pr is calculated as trivalent, with its 4f electrons held in the core, so their moment and levels are left out. Its PAW file is pslibrary's, regenerated with an added f projector that was set by agreement with VASP."], "structure": {"cell": {"a": 3.97, "c": 8.508}, "sites": [["La", "1a", 0, 0, 0], ["Pr", "1b", 0.5, 0.5, 0.2958], ["Cu", "2c", 0.5, 0, 0.6454], ["O", "2c", 0.5, 0, 0.1482], ["S", "1a", 0, 0, 0.4851], ["S", "1b", 0.5, 0.5, 0.8044]], "relaxed_in": "r²SCAN", "starting_structure": "a calculated one from the Open Quantum Materials Database"}, "values": {"band_gap_eV": 2.91, "gap_type": "direct", "valence_top_at": "Γ", "conduction_bottom_at": "Γ", "least_direct_gap_eV": 2.91}, "ground_state": {"method": "r²SCAN", "program": "our DFT code", "energy_above_hull_meV_per_atom": 3, "band_gap_eV": 2.09, "magnetic_order_without_4f_moments": "none"}, "notes_on_the_results": {"notes": ["The remaining notes are on the crystal's structure and ground state.", "r²SCAN binds monovalent Cu in oxides too weakly against divalent Cu and the metal, by about 0.1 eV for each Cu atom in our test against measurement. So it makes Cu₂O unstable against CuO and Cu, though the real one is stable. Pr's filled 4f level can really lie above the anions' bands, and narrow the gap greatly. Pr₂O₃'s measured optical gap is 3.9 eV (quoted by Boust et al., arXiv:2110.00400), while in our test HSE06 gave 5.3 with Pr's 4f shell frozen."]}, "run_times": {"this_property": ["Our DFT code, HSE06 single point with band energies (8 atoms, 64 k-points, bands at 1 k-point): 40 s on 16 vCPUs (Intel Xeon)."]}}